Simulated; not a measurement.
{"formula": "C12H15ClN2OS", "space_group": "P-1", "property": "electric field gradients and quadrupole couplings", "method": {"name": "r²SCAN+rVV10", "program": "dft", "known_error": "In our tests on 74 crystals, 83 quadrupole couplings of various elements lay typically 10% from the measured ones, and within 25% four times in five, though small ones can be far off."}, "notes": ["The gradients are for atoms at rest. Vzz is the tensor's principal value of largest size. A coupling is the size of eQVzz/h, for the isotope's tabulated quadrupole moment Q (Stone, IAEA, INDC(NDS)-0833, 2021). A site's number counts its element's sites in the structure's order.", "Our tests had no ²H, and no ¹⁴N in a molecule. Where water or a CH₃, NH₃ or NH₄ group turns, a measured coupling is an average, and can be far smaller.", "The remaining notes are on the crystal's structure and ground state.", "In a crystal of molecules, the gap in r²SCAN+rVV10 was typically 35 to 45% narrower than by G₀W₀ in our tests."], "caution": "Some of these results are doubtful; see the notes after them.", "structure": {"cell": {"a": 6.119, "b": 10.748, "c": 11.094, "alpha": 111.79, "beta": 98.16, "gamma": 101.17}, "sites": [["C", "2i", 0.0157, 0.0079, 0.3159], ["C", "2i", 0.0322, 0.4265, 0.3479], ["C", "2i", 0.1102, 0.8333, 0.1079], ["C", "2i", 0.0796, 0.3215, 0.3829], ["C", "2i", 0.0972, 0.7901, 0.6301], ["C", "2i", 0.1786, 0.8179, 0.2396], ["C", "2i", 0.1156, 0.2742, 0.9762], ["C", "2i", 0.1942, 0.5797, 0.6984], ["C", "2i", 0.295, 0.8249, 0.0294], ["C", "2i", 0.3239, 0.7931, 0.6759], ["C", "2i", 0.3727, 0.688, 0.7099], ["C", "2i", 0.4911, 0.8341, 0.3982], ["H", "2i", 0.0548, 0.8879, 0.4204], ["H", "2i", 0.1258, 0.7079, 0.2223], ["H", "2i", 0.1694, 0.5134, 0.3588], ["H", "2i", 0.09, 0.3788, 1.0101], ["H", "2i", 0.2381, 0.8391, 0.9389], ["H", "2i", 0.1753, 0.2559, 0.0639], ["H", "2i", 0.255, 0.3255, 0.4216], ["H", "2i", 0.3256, 0.7219, -0.0002], ["H", "2i", 0.2478, 0.2696, 0.9194], ["H", "2i", 0.3228, 0.1319, 0.5741], ["H", "2i", 0.456, 0.9027, 0.0876], ["H", "2i", 0.424, 0.8865, 0.4841], ["H", "2i", 0.4355, 0.7214, 0.3686], ["H", "2i", 0.461, 0.8809, 0.6885], ["H", "2i", 0.4519, 0.3076, 0.2516], ["O", "2i", 0.4183, 0.8677, 0.2894], ["N", "2i", 0.0501, 0.898, 0.5972], ["N", "2i", 0.0553, 0.8935, 0.3296], ["S", "2i", 0.0628, 1.0088, 0.1625], ["Cl", "2i", 0.2577, 0.4496, 0.7436]], "relaxed_in": "r²SCAN+rVV10", "starting_structure": "a measured one from the Crystallography Open Database"}, "values": {"sites": {"C1": {"Vzz_1e21_V_per_m2": -2.01, "asymmetry": 0.93}, "C2": {"Vzz_1e21_V_per_m2": 2.37, "asymmetry": 0.22}, "C3": {"Vzz_1e21_V_per_m2": 2.73, "asymmetry": 0.25}, "C4": {"Vzz_1e21_V_per_m2": 2.47, "asymmetry": 0.1}, "C5": {"Vzz_1e21_V_per_m2": -2.59, "asymmetry": 0.78}, "C6": {"Vzz_1e21_V_per_m2": -2.87, "asymmetry": 0.97}, "C7": {"Vzz_1e21_V_per_m2": 0.97, "asymmetry": 0.22}, "C8": {"Vzz_1e21_V_per_m2": -3.42, "asymmetry": 0.95}, "C9": {"Vzz_1e21_V_per_m2": 1.15, "asymmetry": 0.42}, "C10": {"Vzz_1e21_V_per_m2": 2.77, "asymmetry": 0.09}, "C11": {"Vzz_1e21_V_per_m2": 2.51, "asymmetry": 0.24}, "C12": {"Vzz_1e21_V_per_m2": 4.11, "asymmetry": 0.13}, "H1": {"Vzz_1e21_V_per_m2": 2.73, "asymmetry": 0.22, "isotope": "2H", "quadrupole_coupling_size_MHz": 0.189, "highest_NQR_line_MHz": 0.152}, "H2": {"Vzz_1e21_V_per_m2": 2.53, "asymmetry": 0.04, "isotope": "2H", "quadrupole_coupling_size_MHz": 0.175, "highest_NQR_line_MHz": 0.133}, "H3": {"Vzz_1e21_V_per_m2": 2.9, "asymmetry": 0.07, "isotope": "2H", "quadrupole_coupling_size_MHz": 0.201, "highest_NQR_line_MHz": 0.154}, "H4": {"Vzz_1e21_V_per_m2": 2.77, "asymmetry": 0.04, "isotope": "2H", "quadrupole_coupling_size_MHz": 0.191, "highest_NQR_line_MHz": 0.145}, "H5": {"Vzz_1e21_V_per_m2": 2.78, "asymmetry": 0.04, "isotope": "2H", "quadrupole_coupling_size_MHz": 0.192, "highest_NQR_line_MHz": 0.146}, "H6": {"Vzz_1e21_V_per_m2": 2.82, "asymmetry": 0.04, "isotope": "2H", "quadrupole_coupling_size_MHz": 0.195, "highest_NQR_line_MHz": 0.148}, "H7": {"Vzz_1e21_V_per_m2": 2.88, "asymmetry": 0.06, "isotope": "2H", "quadrupole_coupling_size_MHz": 0.199, "highest_NQR_line_MHz": 0.152}, "H8": {"Vzz_1e21_V_per_m2": 2.78, "asymmetry": 0.04, "isotope": "2H", "quadrupole_coupling_size_MHz": 0.192, "highest_NQR_line_MHz": 0.146}, "H9": {"Vzz_1e21_V_per_m2": 2.78, "asymmetry": 0.03, "isotope": "2H", "quadrupole_coupling_size_MHz": 0.192, "highest_NQR_line_MHz": 0.145}, "H10": {"Vzz_1e21_V_per_m2": 2.8, "asymmetry": 0.07, "isotope": "2H", "quadrupole_coupling_size_MHz": 0.193, "highest_NQR_line_MHz": 0.149}, "H11": {"Vzz_1e21_V_per_m2": 2.8, "asymmetry": 0.04, "isotope": "2H", "quadrupole_coupling_size_MHz": 0.194, "highest_NQR_line_MHz": 0.147}, "H12": {"Vzz_1e21_V_per_m2": 2.66, "asymmetry": 0.08, "isotope": "2H", "quadrupole_coupling_size_MHz": 0.184, "highest_NQR_line_MHz": 0.141}, "H13": {"Vzz_1e21_V_per_m2": 2.68, "asymmetry": 0.09, "isotope": "2H", "quadrupole_coupling_size_MHz": 0.185, "highest_NQR_line_MHz": 0.143}, "H14": {"Vzz_1e21_V_per_m2": 2.8, "asymmetry": 0.05, "isotope": "2H", "quadrupole_coupling_size_MHz": 0.194, "highest_NQR_line_MHz": 0.148}, "H15": {"Vzz_1e21_V_per_m2": 2.9, "asymmetry": 0.06, "isotope": "2H", "quadrupole_coupling_size_MHz": 0.2, "highest_NQR_line_MHz": 0.153}, "O": {"Vzz_1e21_V_per_m2": -18.3, "asymmetry": 0.94, "isotope": "17O", "quadrupole_coupling_size_MHz": 11.3, "highest_NQR_line_MHz": 3.03}, "N1": {"Vzz_1e21_V_per_m2": 5.83, "asymmetry": 0.34, "isotope": "14N", "quadrupole_coupling_size_MHz": 2.88, "highest_NQR_line_MHz": 2.41}, "N2": {"Vzz_1e21_V_per_m2": -8.57, "asymmetry": 0.33, "isotope": "14N", "quadrupole_coupling_size_MHz": 4.24, "highest_NQR_line_MHz": 3.52}, "S": {"Vzz_1e21_V_per_m2": -21.9, "asymmetry": 0.72, "isotope": "33S", "quadrupole_coupling_size_MHz": 36.7, "highest_NQR_line_MHz": 19.9}, "Cl": {"Vzz_1e21_V_per_m2": 34.3, "asymmetry": 0.09, "Vzz_axis": "towards a neighbouring C", "isotope": "35Cl", "quadrupole_coupling_size_MHz": 67.8, "highest_NQR_line_MHz": 33.9}}}, "ground_state": {"method": "r²SCAN+rVV10", "program": "dft", "energy_above_hull_meV_per_atom": 219, "magnetic_order": "none"}, "notes_on_the_results": {"notes": ["By Löwdin's projections, Cl's p orbital along the axis of Vzz holds 1.28 electrons, and the two across it 1.94 each on average. These counts move charge from anions to cations, so they compare only between sites with like neighbours, and to about 0.03 electron. In our tests such counts followed large changes of a gradient, but not always those of about 10%.", "Where the asymmetry is near 1, Vzz's sign and axis say little."]}, "run_times": {"this_property": ["r²SCAN+rVV10 single point with electric field gradients (64 atoms, 72 k-points): 22 s on 16 vCPUs (AMD EPYC).", "r²SCAN+rVV10 single point (64 atoms, 72 k-points): 36 s on 16 vCPUs (Intel Xeon).", "Together these used 15 vCPU-minutes."]}}